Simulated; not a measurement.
{"formula": "SrAgMnCl6", "space_group": "P-31c", "property": "plasma frequency and Fermi velocity", "method": {"name": "r²SCAN+U+rVV10 (U = 1.7 eV on Mn)", "program": "The DFT code and BoltzTraP2 26.3.1", "known_error": "In our tests on 28 metals, its plasma frequencies missed the measured ones by 13% in the median and were mostly too high, most of all in the magnets Fe and FeSn, at 1.7 and 2.6 times the measured."}, "notes": ["BoltzTraP2 interpolated the bands from 168 irreducible k-points. The sums over the Fermi surface are at 300 K, without spin–orbit coupling. The plasma frequency is Drude's, unscreened. All electrons are taken to have one mean free path λ, which isn't calculated. Correlations that make electrons heavier are left out.", "These figures depend on the U, and this method can leave a real Mott insulator metallic.", "These are the figures of the magnetic order that is given, and can change much with that order.", "The remaining notes are on the crystal's structure and ground state.", "r²SCAN+U+rVV10 can choose the wrong magnetic order, or give one to a crystal that really has none."], "caution": "Some of these results are doubtful; see the notes after them.", "values": {"plasma_frequency_eV": 1.27, "rms_fermi_velocity_1e5_m_per_s": 2.62, "resistivity_times_mean_free_path_1e-16_ohm_m2": 85.6, "lowest_plasma_frequency_eV": 1.07, "highest_plasma_frequency_eV": 1.6, "resistivity_times_mean_free_path_along_best_axis_1e-16_ohm_m2": 58.4, "resistivity_times_mean_free_path_along_worst_axis_1e-16_ohm_m2": 111, "spin_polarisation_of_current_percent": 100}, "structure": {"cell": {"a": 6.723, "c": 11.345}, "sites": [["Ag", "2b", 0, 0, 0], ["Sr", "2c", "1/3", "2/3", 0.25], ["Mn", "2d", "2/3", "1/3", 0.25], ["Cl", "12i", 0.0497, 0.3587, 0.6234]], "relaxed_in": "r²SCAN+U+rVV10 (U = 1.7 eV on Mn)", "starting_structure": "a calculated one from the Alexandria database"}, "ground_state": {"method": "r²SCAN+U+rVV10", "program": "dft", "energy_above_hull_meV_per_atom": 62, "magnetic_order": "ferromagnetic"}, "notes_on_the_results": {"notes": ["The plasma frequency is 1.07 eV in the ab plane and 1.60 along c, with a root mean square of 1.27.", "The resistivity times λ is 111 × 10⁻¹⁶ Ω m² in the ab plane and 58.4 along c, with a harmonic mean of 85.6.", "The mean plasma frequency is 1.27 eV for the majority spin and 0.00 eV for the minority spin, which add in squares. In these sums the two spins have 0.22 and 0.00 states per eV and atom. With one relaxation time, the current's spin polarisation is 100%, in favour of the majority spin.", "In this method it has few carriers, whose number rests on a slight overlap of the bands, so these figures are only rough.", "The remaining notes are on the crystal's structure and ground state.", "The Mn ions lie on a symmetry axis and, by a rough count from the net moment, may have their d level partly filled, and no run started from a Jahn–Teller distortion that alternates from ion to ion. So r²SCAN+U+rVV10 could have missed a gap that needs such a distortion, or an order of the orbitals or charges.", "The crystal comes out as a metal with its U, which suits insulators: a U favours moments, and an order of charges or orbitals that would open a gap can be missed."]}, "run_times": {"this_property": ["r²SCAN+U+rVV10 single point with band energies, 5 runs (18 atoms, 320 k-points, spin-polarised): from 40 s (bands at 28 k-points) to 1.9 min (bands at 320 k-points) on 16 vCPUs (Intel Xeon), summing to 6.9 min.", "BoltzTraP2, band interpolation and Boltzmann transport, 3 runs (18 atoms, 6 bands): from 3 s (28 irreducible k-points) to 3 s (168 irreducible k-points) on 4 vCPUs (AMD EPYC), summing to 9 s.", "Together these used 1.8 vCPU-hours."]}}